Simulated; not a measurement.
{"formula": "Mg12AuIn3", "space_group": "P4/mmm", "property": "plasma frequency and Fermi velocity", "method": {"name": "r²SCAN", "program": "The DFT code and BoltzTraP2 26.3.1", "known_error": "In our tests on 28 metals, its plasma frequencies missed the measured ones by 13% in the median and were mostly too high, most of all in the magnets Fe and FeSn, at 1.7 and 2.6 times the measured."}, "notes": ["BoltzTraP2 interpolated the bands from 2673 irreducible k-points. The sums over the Fermi surface are at 300 K, without spin–orbit coupling. The plasma frequency is Drude's, unscreened. All electrons are taken to have one mean free path λ, which isn't calculated. Correlations that make electrons heavier are left out."], "structure": {"cell": {"a": 4.415, "c": 17.516}, "sites": [["Mg", "1a", 0, 0, 0], ["Mg", "1b", 0, 0, 0.5], ["Mg", "2g", 0, 0, 0.242], ["Mg", "4i", 0, 0.5, 0.1135], ["Mg", "4i", 0, 0.5, 0.3713], ["Au", "1c", 0.5, 0.5, 0], ["In", "1d", 0.5, 0.5, 0.5], ["In", "2h", 0.5, 0.5, 0.2428]], "relaxed_in": "r²SCAN", "starting_structure": "a calculated one from the Alexandria database"}, "values": {"plasma_frequency_eV": 6.51, "rms_fermi_velocity_1e5_m_per_s": 9.93, "resistivity_times_mean_free_path_1e-16_ohm_m2": 12.0, "lowest_plasma_frequency_eV": 5.61, "highest_plasma_frequency_eV": 6.92, "resistivity_times_mean_free_path_along_best_axis_1e-16_ohm_m2": 10.8, "resistivity_times_mean_free_path_along_worst_axis_1e-16_ohm_m2": 15.7}, "ground_state": {"method": "r²SCAN", "program": "dft", "energy_above_hull_meV_per_atom": 28, "magnetic_order": "none"}, "notes_on_the_results": {"notes": ["The plasma frequency is 6.92 eV in the ab plane and 5.61 along c, with a root mean square of 6.51. On their own k-mesh, these sums have 0.35 states per eV and atom at the Fermi level.", "The resistivity times λ is 10.8 × 10⁻¹⁶ Ω m² in the ab plane and 15.7 along c, with a harmonic mean of 12.0."]}, "run_times": {"this_property": ["r²SCAN single point with band energies, 12 runs (16 atoms, 243 k-points): from 12 s (bands at 40 k-points) to 67 s (bands at 1,336 k-points) on 16 vCPUs (AMD EPYC), summing to 6.1 min.", "BoltzTraP2, band interpolation and Boltzmann transport, 6 runs (16 atoms, 13 bands): from 9 s (40 irreducible k-points) to 92 s (2,673 irreducible k-points) on 4 vCPUs (AMD EPYC), summing to 3.1 min.", "Together these used 1.8 vCPU-hours."]}}